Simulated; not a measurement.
{"formula": "TiO2", "space_group": "P4_2/mnm", "property": "point defect", "of": {"defect": "In on Ti's site"}, "method": {"name": "r²SCAN supercell at one k-point, searched from several starting structures in PBEsol, corrected for its size, and set against HSE06's band edges, with the energies of the states that are stable or nearly so from a larger supercell of 192 atoms", "program": "VASP 6.6.1, with our DFT code for the band edges and the permittivity, and pydefect 0.10.1 for the correction", "known_error": "Twenty-four acceptors' levels were 0.26 eV from measured ones on average, and mostly too deep, and localised holes were up to 0.8 eV too deep; formation energies were 0.5 eV off for Schottky and Frenkel pairs, nearly all in halides, and a like calculation of neutral oxygen vacancies was 0.8 eV off; those tests had no larger supercell, with which 21 acceptors' error fell from 0.22 to 0.16 eV."}, "notes": ["Charges from +1 to −1 were calculated, in a supercell of 78 atoms whose images lie 9.7 Å apart. There, at one mean-value k-point, away from Γ, VASP relaxed 14 defect structures with PBEsol, and then, with r²SCAN, the best at each charge that the defect held. A relaxation stops, often at its first step in the second functional, once it is predicted to gain under 4 meV more in the first or 8 meV in the second, and that gain is counted. One that runs out of steps may have up to 50 meV left. The size correction (after Kumagai and Oba) uses a static permittivity of over 200.", "Only the nearest neighbours are listed, so longer bonds may be left out. In such a compound of Ti, HSE06's gap may be too wide as well as too narrow, and the levels' depths err with it. The edges' error also passes into the formation energies of charged states, and of those with a shallow or localised carrier.", "The remaining notes are on the crystal's structure and ground state.", "A real form can lie above another if it is made at high pressure or temperature. DFT can also misrank two forms, as r²SCAN puts rutile above anatase, and hcp Co above bcc.", "The gap in r²SCAN is typically 20 to 30% too narrow, by our tests."], "caution": "Some of these results are doubtful; see the notes after them.", "structure": {"cell": {"a": 4.597, "c": 2.954}, "sites": [["Ti", "2a", 0, 0, 0], ["O", "4f", 0.3046, 0.3046, 0]], "relaxed_in": "r²SCAN", "starting_structure": "a measured one from the Crystallography Open Database"}, "values": {"host_band_gap_eV": 3.38, "stable_charges": [0, -1], "further_charges_may_be_stable": true, "transition_levels": [{"charges": "0/-1", "above_valence_band_eV": 0.07, "below_conduction_band_eV": 3.32, "kind": "hole localised at the defect"}], "formation_energy_with_fermi_level_at_valence_band_top_eV": {"+1": 2.72, "0": 2.42, "-1": 2.48}, "formation_energy_with_fermi_level_in_mid_gap_eV": 0.79, "growth_for_these_energies": {"favours_the_defect": "most", "chemical_potentials_from_elements_at_0_K_eV": {"In": -3.0, "Ti": -7.74}, "in_equilibrium_with": ["O₂ gas at 1000 K and 1 bar", "solid In₂TiO₅ from the Materials Project"]}, "unpaired_electrons": {"0": 1, "-1": 0}}, "ground_state": {"method": "r²SCAN", "program": "our DFT code", "energy_above_hull_meV_per_atom": 14, "magnetic_order": "none"}, "notes_on_the_results": {"notes": ["Aligned by the mean electrostatic potential, HSE06's valence-band top lies 0.62 eV below r²SCAN's, and its conduction-band bottom 0.57 eV above r²SCAN's, whose gap is 2.19 eV with the supercell's settings. Unless it is said below, a deep level stays put while those edges move, so its depth changes by that edge's shift.", "With r²SCAN, VASP also relaxed the states that are stable or nearly so in a larger supercell, of 192 atoms whose images lie 13.0 Å apart, and corrected them likewise. That changed their energies by +0.06 eV at +1, −0.01 eV at 0 with the hole trapped and +0.01 eV at −1. The results include those changes, while the structures and any other state's energy are the first cell's. Counting from the valence-band top, the first cell alone gave (0/−1) at 0.05 eV.", "At the level (0/−1) the hole is localised on a single O (one with 1 In and 2 Ti neighbours). Its energy is taken from the orbital that it empties, in the distorted cell with that orbital filled, since r²SCAN would spread it out, and moves with the valence-band top from r²SCAN to HSE06. It isn't known whether the defect can turn positive, since no starting structure put a second hole into the first one's distortion.", "At a charge of −1, it has 6 O at 2.09 to 2.12 Å, where Ti had 6 O at 1.95 to 1.98 Å. At a charge of 0 the defect has the localised hole. 61% of its orbital is on one O. The O's 2 bonds to Ti, of 1.87 to 1.94 Å, lengthen by between 0.12 and 0.16 Å, and its bond to In, of 2.12 Å, lengthens by 0.03 Å.", "At a charge of +1 it or the atoms near it can rearrange, but the best such structure that was found misses being stable by 0.31 eV where it comes nearest: it has 6 O at 2.01 to 2.26 Å, where Ti had 6 O at 1.95 to 1.98 Å, and lies 0.3 Å off the site, and one O atom has moved 1.0 Å off its site, and two O have formed a bond of 1.50 Å.", "These further numbers aren't settled. The distortion that traps the hole costs 0.86 eV, so that its light would peak at 2.45 eV.", "O₂ is taken as no richer than at 1000 K and 1 bar, and all else is at 0 K. With the Fermi level less than 0.90 eV below the conduction-band bottom its energy is below zero, so it would form until it had pushed the Fermi level back.", "The functionals r²SCAN, HSE06 and DD-RSH-CAM agree that this defect can turn negative (an acceptor level), but not on whether it can also turn positive (a donor level): in r²SCAN it is stable at a charge of 0 and −1; in HSE06 and DD-RSH-CAM at +1, 0 and −1. A level counts here however deep it is, and needn't dope the crystal. Further charges may be stable in each. Of the levels that can be compared, (0/−1) differs most: r²SCAN, HSE06 and DD-RSH-CAM put it 2%, 8% and 21% of the way up their gaps, and differ by 19% of the gap. These results aren't independent: each hybrid starts from r²SCAN's structures and spins and tries no other charge, and r²SCAN takes HSE06's band edges.", "Across a series of dopants on Ti's site in this crystal, r²SCAN, HSE06 and DD-RSH-CAM mostly agree on the trend of the levels that all three give as values. Among 10 dopants, 41 pairs of those levels have the same charges and lie at least 5% of the gap apart in some functional, and all three put 37 of these pairs in the same order. That leaves out any level that one of them doesn't settle, on which they may agree less. On whether a dopant can turn positive, negative, both or neither anywhere in the gap, they agree for 12 of the 13 whose stable charges all three give.", "The remaining notes are on the crystal's structure and ground state.", "The crystal lies 14 meV per atom above another structure of this formula, a measured one (COD 7206075) in space group I4_1/amd."]}, "run_times": {"this_property": ["Our DFT code, r²SCAN single point (6 atoms, 144 k-points): 5 s on 4 vCPUs (AMD EPYC).", "Our DFT code, HSE06 single point with band energies (6 atoms, 200 k-points, bands at 3 k-points): 17 s on 16 vCPUs (AMD EPYC).", "Our DFT code, r²SCAN single point with band energies (6 atoms, 490 k-points, bands at 4 k-points): 9 s on 4 vCPUs (Intel Xeon).", "Our DFT code, r²SCAN DFPT Γ-point phonons, permittivity and Born charges with their ground state (6 atoms, 216 k-points, further k-points of its own for the field's response): 23 s on 4 vCPUs (AMD EPYC).", "Our DFT code, r²SCAN DFPT Γ-point phonons with their ground state (6 atoms, 882 k-points): 14 s on 16 vCPUs (AMD EPYC).", "pydefect, finite-size charge corrections, 22 runs: 1 to 4 s each on 4 vCPUs, summing to 49 s.", "Its runs, timed or not, include those on the perfect crystal, and any on an element, but not those behind its hull of competing phases."]}}